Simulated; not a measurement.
{"formula": "C8H7NO2S", "space_group": "P2_1/c", "property": "effective masses", "method": {"name": "r²SCAN+rVV10 without spin–orbit coupling or phonons, as the bare bands' conductivity masses, averaged over each edge's carriers at 300 K", "program": "The DFT code and BoltzTraP2 26.3.1"}, "notes": ["A carrier's mass is the harmonic mean over directions.", "The distance to the next band is the least at one k-point, among the states within 0.1 eV of the edge.", "A density-of-states mass gives the effective density of states at 300 K, and can lie under the conductivity mass where a band isn't parabolic.", "Coordinates of k are in the reciprocal axes of the conventional cell.", "The remaining notes are on the crystal's structure and ground state.", "In a crystal of molecules, the gap in r²SCAN+rVV10 was typically 35 to 45% narrower than by G₀W₀ in our tests."], "structure": {"cell": {"a": 6.315, "b": 15.277, "c": 8.261, "beta": 93.64}, "sites": [["C", "4e", 0.0151, 0.1492, 0.4032], ["C", "4e", 0.0481, 0.1951, 0.9037], ["C", "4e", 0.1307, 0.2229, 0.3682], ["C", "4e", 0.1448, 0.6857, 0.5242], ["C", "4e", 0.179, 0.6561, 0.0251], ["C", "4e", 0.2563, 0.7394, 0.989], ["C", "4e", 0.2999, 0.5759, 0.9855], ["C", "4e", 0.3377, 0.0837, 0.0448], ["H", "4e", 0.0746, 0.0851, 0.373], ["H", "4e", 0.204, 0.6212, 0.4963], ["H", "4e", 0.2808, 0.2176, 0.3125], ["H", "4e", 0.2535, 0.5205, 0.0583], ["H", "4e", 0.2715, 0.5593, 0.8572], ["H", "4e", 0.4058, 0.7449, 0.9318], ["H", "4e", 0.4698, 0.5861, 0.0065], ["O", "4e", 0.0598, 0.0283, 0.8307], ["O", "4e", 0.3527, 0.1258, 0.7492], ["N", "4e", 0.4397, 0.0739, 0.1646], ["S", "4e", 0.1934, 0.1033, 0.8579]], "relaxed_in": "r²SCAN+rVV10", "starting_structure": "a measured one from the Crystallography Open Database"}, "values": {"electron_mass_mₑ": 4.2, "electron_masses_by_direction_mₑ": {"at 6° from a": 3.0, "along b": 4.6, "at 6° from the normal to the ab plane": 6.0}, "electron_density_of_states_mass_mₑ": 3.5, "effective_density_of_conduction_states_at_300_K_per_cm3": 1.6e+20, "conduction_bottom_at": "zone-boundary point k = (0.5, 0, 0)", "distance_to_the_next_conduction_band_eV": 0.0, "hole_mass_mₑ": 6.0, "hole_masses_by_direction_mₑ": {"at 2° from c": 2.3, "at 2° from the normal to the bc plane": 27, "along b": 28}, "hole_density_of_states_mass_mₑ": 7.4, "effective_density_of_valence_states_at_300_K_per_cm3": 5.1e+20, "valence_top_at": "zone-boundary point k = (0.5, 0, 0)", "distance_to_the_next_valence_band_eV": 0.0}, "ground_state": {"method": "r²SCAN+rVV10", "program": "dft", "energy_above_hull_meV_per_atom": 331, "magnetic_order": "none"}, "notes_on_the_results": {"notes": ["The remaining notes are on the crystal's structure and ground state.", "Its volume ends 6% smaller than in the measured structure from which it began. The calculation leaves out thermal and zero-point expansion."], "on_the_method": {"known_error": "We have no test on crystals of molecules or on bands as narrow as its electrons' and holes', whose masses depend strongly on the functional, and whose real carriers often hop as small polarons."}}, "run_times": {"this_property": ["r²SCAN+rVV10 single point with band energies, 5 runs (76 atoms, 12 k-points): from 35 s (bands at 32 k-points) to 2.9 min (bands at 320 k-points) on 16 vCPUs, summing to 7.5 min.", "BoltzTraP2, band interpolation and Boltzmann transport (76 atoms, 12 bands, 323 irreducible k-points): 4 s on 4 vCPUs (AMD EPYC).", "Together these used 2.0 vCPU-hours."]}}